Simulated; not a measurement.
{"material": "amorphous SiO₂/largely crystalline HfO₂ with an oxide layer of 75% Te and 25% Sr", "family": "dipole layers between amorphous silica and largely crystalline hafnia", "design": {"dopant": "Sr", "codopant": "Te", "share": 75}, "added_cations_1e14_per_cm2": {"Sr": 1.81, "Te": 5.44}, "method": "Learned potentials made this structure. NEP89 quenched the two films, and PET-MAD relaxed them, and then, with every mass set to 25 u, melted the middle of the stack at 5000 K, held it at 3200 K for 4.5 ps, cooled it to 1400 K in 9 ps and then to 100 K, and relaxed it. r²SCAN at 500 eV (PAW, Γ point, dipole correction) then relaxed it for up to 12 steps, towards 0.12 eV/Å. Atoms tagged 0 stayed where the potentials put them, and those tagged 2 moved as one body. The undoped stacks' and crystalline oxides' values were calculated beforehand in the DFT code, with the same PAW files. A threshold shift is the vacuum step of a blank, which is the same stack with a layer of HfO₂, less this stack's.", "check_against_measurements": "This method missed its check: for six elements, differences between mean shifts were 0.32 V off, where 0.25 was allowed and predicting no change gives 0.44. That supports a large change's direction, and not its size. The other quantities are unchecked. Measured with Sr alone, in other stacks: the most negative of five caps of unknown dose (Kirsch et al., Applied Physics Letters, 2008), whose shifts were 0.25 to 0.6 V in size (Sivasubramani et al., VLSI Symposium 2007). No measured shift was compared for Te.", "limits": "There is no silicon channel, gate metal or fixed charge, and the layer was put at the interface by hand. The potentials have no explicit long-range electrostatics. PET-MAD's energies favour large dipoles more than r²SCAN's do, so it probably exaggerates differences between layers. The slab's free faces can set its gap. The melt's height is fixed by an assumed volume for each oxide, which the added thickness mostly repeats.", "note": "This is one small glass. Its step scatters from glass to glass by 0.6 to 1.2 V, depending on the layer, so only the mean of many is a prediction. A state's shares are as the DFT code divides it among the atoms, and another division would give other shares.", "zero_of_the_shifts": "The blank only adds HfO₂ to HfO₂, which should shift nothing, yet its vacuum step lies 0.26 ± 0.05 V from that of the stack with no layer, for an unknown cause. So the zero of these shifts is unsure by about that much, and those from the blank were mostly more negative than the measured ones.", "threshold_shift_of_all_cells_V": {"mean": -0.873, "standard_error": 0.079, "cells": 127, "mean_from_the_stack_with_no_layer": -0.61}, "r2SCAN": {"vacuum_step_hafnia_less_silica_eV": 0.869, "slab_gap_eV": 2.405, "highest_filled_state_shares": {"O": 0.86, "Si": 0.0, "Hf": 0.05, "Sr": 0.0, "Te": 0.09}, "lowest_empty_state_shares": {"O": 0.49, "Si": 0.01, "Hf": 0.01, "Sr": 0.01, "Te": 0.48}, "threshold_shift_V": -2.646, "largest_force_left_eV_per_angstrom": 0.51, "dopants": {"Sr": {"effective_coordination_number": 4.65, "oxygen_bond_angstrom": 2.49, "share_of_its_oxygens_on_Si": 0.5, "share_of_its_oxygens_on_Hf": 0.4}, "Te": {"effective_coordination_number": 3.09, "oxygen_bond_angstrom": 1.906, "share_of_its_oxygens_on_Si": 0.32, "share_of_its_oxygens_on_Hf": 0.53}}, "Si_O_Si_bridges": 43, "oxygens_on_one_Si": 10, "O_O_bonds": 0}, "structure_from_the_learned_potentials": {"cell_angstrom": [10.5, 10.5, 30.0], "elements": "O O Si O Si Si Si O O O O Si O O O O O O O Si O Si O Si O Si Si O O Si O Si O O O O O Si O O Si O Si Si O O Si O O O O Si Si O O O Si O Si O O O O O O O O Si O Si Si O O O O O Hf O O Hf Hf Hf O O Hf O O O O O Hf O O Hf Hf Hf Hf O O O O O Hf O Hf O O O Hf O O O O O O O Hf Hf Hf Hf Hf O Hf Hf O O O O O O Hf O O Hf O O O Hf O O Hf O O O O O O Sr O O O Sr O O Te O O Te O Te O Te O Te O Te", "tags": "1010111001001001011010101001001001000011101110100000010011100111011000101121211111112112222112121211112112212112222211111121211111112111122111111111111111111111111111", "positions_angstrom": [[3.414, 1.285, 9.9], [4.858, 1.587, 7.536], [5.104, 7.012, 9.361], [4.294, 5.002, 6.614], [10.132, 5.542, 14.075], [3.402, 2.349, 11.204], [4.854, 6.432, 12.172], [9.667, 4.363, 6.019], [8.791, 8.791, 8.162], [2.108, 3.312, 11.27], [9.619, 6.216, 7.682], [8.195, 3.984, 6.64], [4.659, 3.339, 10.877], [8.882, 0.385, 5.068], [7.023, 5.058, 6.284], [10.177, 3.952, 14.436], [2.601, 3.229, 5.803], [5.711, 0.038, 13.804], [9.939, 3.154, 10.173], [2.325, 1.642, 5.904], [1.877, 2.278, 15.4], [7.65, 1.052, 5.913], [8.041, 7.497, 11.569], [9.894, 7.629, 8.419], [7.35, 9.945, 11.404], [5.708, 5.776, 6.871], [1.197, 8.036, 6.143], [3.593, 6.458, 13.158], [0.794, 8.129, 7.74], [0.125, 5.529, 6.588], [1.175, 6.063, 14.193], [8.999, 10.402, 8.168], [2.305, 1.253, 7.507], [5.677, 7.848, 12.443], [0.942, 1.291, 5.161], [7.701, 0.554, 7.465], [5.988, 5.991, 8.459], [3.509, 1.893, 8.414], [6.059, 8.21, 9.898], [4.32, 6.427, 10.638], [6.007, 3.632, 11.71], [0.524, 9.231, 5.29], [6.772, 8.443, 11.353], [5.089, 1.443, 13.538], [6.271, 9.876, 17.333], [8.339, 3.732, 8.236], [2.322, 7.143, 13.954], [3.242, 3.494, 8.423], [4.696, 9.592, 6.98], [5.389, 7.23, 6.21], [7.774, 2.646, 5.861], [4.857, 0.524, 6.278], [4.173, 8.086, 6.887], [8.671, 5.474, 10.126], [3.883, 7.493, 8.381], [3.593, 0.827, 5.295], [8.531, 3.905, 9.826], [6.25, 6.316, 16.45], [9.252, 6.567, 11.132], [1.544, 5.079, 7.248], [6.196, 0.616, 5.38], [1.079, 0.981, 11.348], [6.103, 2.614, 12.948], [10.218, 7.45, 10.039], [0.556, 6.672, 5.522], [9.28, 0.218, 9.736], [5.871, 5.173, 12.302], [10.387, 0.167, 5.648], [2.803, 8.039, 6.027], [2.924, 4.26, 7.018], [8.869, 0.06, 11.349], [10.269, 0.291, 7.258], [4.99, 2.836, 21.681], [8.479, 1.246, 22.121], [6.066, 4.593, 23.109], [0.407, 7.628, 16.98], [1.791, 6.339, 24.086], [4.986, 6.317, 21.702], [7.701, 1.443, 18.295], [1.514, 6.423, 20.312], [2.31, 7.866, 17.307], [6.547, 3.218, 18.516], [5.957, 8.144, 19.681], [8.504, 8.033, 22.104], [9.476, 1.09, 23.863], [4.43, 8.072, 17.596], [2.541, 9.827, 22.24], [6.064, 1.092, 23.116], [8.262, 2.84, 24.21], [3.12, 8.091, 24.047], [6.954, 6.345, 22.49], [9.029, 1.438, 12.122], [1.884, 2.974, 18.358], [1.791, 9.836, 24.089], [4.041, 8.083, 22.182], [6.954, 2.842, 22.491], [1.4, 2.736, 20.307], [8.26, 6.335, 24.206], [4.718, 2.584, 18.381], [9.887, 2.879, 19.57], [7.788, 9.903, 20.586], [9.408, 10.059, 18.648], [9.478, 4.591, 23.85], [2.929, 7.626, 15.347], [3.485, 4.216, 18.414], [3.116, 1.088, 24.036], [0.039, 2.833, 23.147], [3.112, 10.24, 15.335], [6.954, 9.842, 22.494], [8.478, 4.582, 22.096], [2.483, 6.352, 22.199], [8.26, 9.836, 24.216], [0.038, 6.338, 23.15], [0.038, 9.836, 23.159], [6.064, 8.092, 23.117], [0.751, 4.586, 24.923], [4.031, 4.569, 22.193], [3.996, 1.108, 22.173], [6.522, 6.524, 18.57], [8.898, 1.161, 20.112], [0.236, 3.093, 16.167], [7.427, 2.899, 20.398], [9.476, 8.091, 23.859], [9.472, 6.363, 17.121], [3.118, 4.592, 24.035], [8.178, 7.672, 18.096], [9.679, 1.479, 16.513], [3.016, 8.103, 20.377], [6.652, 3.482, 16.465], [3.036, 4.481, 20.358], [9.12, 4.673, 20.139], [0.396, 8.342, 20.506], [0.751, 1.091, 24.932], [8.915, 8.179, 20.025], [2.938, 1.113, 20.374], [7.971, 4.913, 18.364], [0.585, 4.64, 20.841], [1.79, 2.838, 24.084], [0.75, 8.085, 24.931], [5.007, 9.867, 21.63], [1.813, 9.868, 20.231], [5.4, 4.941, 18.948], [0.377, 0.843, 20.56], [2.469, 2.818, 22.221], [9.112, 6.233, 15.102], [10.032, 6.366, 19.384], [2.364, 6.194, 18.466], [5.271, 8.73, 15.229], [9.954, 9.465, 11.999], [0.011, 4.69, 17.179], [7.608, 6.387, 20.454], [1.515, 9.478, 10.404], [2.156, 9.597, 18.266], [3.784, 1.457, 12.498], [8.434, 0.114, 17.102], [7.265, 3.432, 10.708], [3.947, 4.668, 16.438], [0.521, 9.891, 13.69], [4.554, 2.183, 14.935], [5.614, 4.738, 15.563], [9.861, 5.86, 12.442], [5.027, 9.475, 18.741], [9.938, 9.07, 14.843], [3.326, 1.357, 16.2], [1.746, 8.411, 12.998], [0.287, 2.594, 11.839]]}, "structure_after_r2SCAN": {"cell_angstrom": [10.5, 10.5, 30.0], "elements": "O O Si O Si Si Si O O O O Si O O O O O O O Si O Si O Si O Si Si O O Si O Si O O O O O Si O O Si O Si Si O O Si O O O O Si Si O O O Si O Si O O O O O O O O Si O Si Si O O O O O Hf O O Hf Hf Hf O O Hf O O O O O Hf O O Hf Hf Hf Hf O O O O O Hf O Hf O O O Hf O O O O O O O Hf Hf Hf Hf Hf O Hf Hf O O O O O O Hf O O Hf O O O Hf O O Hf O O O O O O Sr O O O Sr O O Te O O Te O Te O Te O Te O Te", "tags": "1010111001001001011010101001001001000011101110100000010011100111011000101121211111112112222112121211112112212112222211111121211111112111122111111111111111111111111111", "positions_angstrom": [[3.42, 1.322, 9.913], [4.858, 1.587, 7.536], [5.118, 7.037, 9.344], [4.294, 5.002, 6.614], [10.294, 5.694, 14.06], [3.398, 2.417, 11.203], [4.863, 6.52, 12.116], [9.667, 4.363, 6.019], [8.791, 8.791, 8.162], [2.064, 3.332, 11.237], [9.619, 6.216, 7.682], [8.195, 3.984, 6.64], [4.649, 3.405, 10.838], [8.882, 0.385, 5.068], [7.023, 5.058, 6.284], [10.325, 4.142, 14.483], [2.601, 3.229, 5.803], [5.808, 0.243, 13.638], [9.954, 3.094, 10.183], [2.325, 1.642, 5.904], [1.92, 2.449, 15.528], [7.65, 1.052, 5.913], [8.062, 7.461, 11.555], [9.894, 7.629, 8.419], [7.383, 9.948, 11.332], [5.708, 5.776, 6.871], [1.197, 8.036, 6.143], [3.572, 6.541, 13.04], [0.794, 8.129, 7.74], [0.125, 5.529, 6.588], [1.339, 6.176, 14.287], [8.999, 10.402, 8.168], [2.305, 1.253, 7.507], [5.68, 7.935, 12.377], [0.942, 1.291, 5.161], [7.701, 0.554, 7.465], [5.988, 5.991, 8.459], [3.509, 1.893, 8.414], [6.114, 8.212, 9.844], [4.288, 6.505, 10.599], [6.008, 3.722, 11.656], [0.524, 9.231, 5.29], [6.824, 8.446, 11.31], [5.096, 1.62, 13.558], [6.244, 10.579, 17.203], [8.339, 3.732, 8.236], [2.421, 7.292, 13.956], [3.242, 3.494, 8.423], [4.696, 9.592, 6.98], [5.389, 7.23, 6.21], [7.774, 2.646, 5.861], [4.857, 0.524, 6.278], [4.173, 8.086, 6.887], [8.762, 5.446, 10.153], [3.883, 7.493, 8.381], [3.593, 0.827, 5.295], [8.574, 3.888, 9.834], [6.272, 6.922, 16.15], [9.325, 6.578, 11.134], [1.544, 5.079, 7.248], [6.196, 0.616, 5.38], [1.13, 0.977, 11.515], [6.077, 2.819, 12.966], [10.237, 7.475, 10.023], [0.556, 6.672, 5.522], [9.278, 0.271, 9.712], [5.924, 5.294, 12.142], [10.387, 0.167, 5.648], [2.803, 8.039, 6.027], [2.924, 4.26, 7.018], [8.878, 0.089, 11.311], [10.269, 0.291, 7.258], [4.968, 3.67, 21.397], [8.459, 2.097, 21.862], [6.034, 5.425, 22.839], [0.604, 8.413, 16.354], [1.759, 7.171, 23.816], [4.971, 7.144, 21.414], [7.606, 2.177, 18.107], [1.523, 7.236, 20.007], [2.46, 8.727, 16.97], [6.513, 3.987, 18.299], [6.213, 8.923, 19.525], [8.458, 8.837, 21.826], [9.444, 1.922, 23.594], [4.588, 8.599, 17.592], [2.54, 10.646, 21.973], [6.032, 1.924, 22.846], [8.23, 3.672, 23.94], [3.089, 8.923, 23.777], [6.922, 7.177, 22.221], [9.062, 1.429, 12.144], [1.854, 3.735, 18.045], [1.76, 10.668, 23.819], [4.025, 8.901, 21.95], [6.923, 3.673, 22.221], [1.392, 3.543, 20.065], [8.228, 7.166, 23.936], [4.668, 3.384, 18.176], [9.901, 3.676, 19.262], [7.796, 10.75, 20.371], [9.298, 10.751, 18.417], [9.446, 5.423, 23.581], [3.21, 7.894, 15.189], [3.492, 5.03, 18.124], [3.085, 1.92, 23.767], [0.008, 3.664, 22.877], [3.217, 10.38, 15.635], [6.923, 10.674, 22.224], [8.466, 5.392, 21.822], [2.471, 7.184, 21.923], [8.228, 10.668, 23.947], [0.007, 7.17, 22.88], [0.006, 10.668, 22.889], [6.032, 8.924, 22.848], [0.72, 5.418, 24.654], [4.006, 5.408, 21.927], [3.974, 1.945, 21.91], [6.568, 7.271, 18.279], [8.878, 1.974, 19.874], [0.446, 3.607, 16.395], [7.438, 3.711, 20.142], [9.445, 8.923, 23.589], [9.653, 7.131, 16.805], [3.087, 5.424, 23.766], [8.222, 8.372, 17.715], [9.687, 2.122, 16.527], [3.061, 8.938, 20.1], [6.646, 4.091, 16.235], [3.004, 5.274, 20.062], [9.116, 5.487, 19.851], [0.372, 9.143, 20.242], [0.719, 1.923, 24.663], [8.868, 8.969, 19.747], [2.9, 1.935, 20.107], [7.943, 5.638, 18.096], [0.567, 5.469, 20.557], [1.758, 3.669, 23.814], [0.718, 8.917, 24.661], [4.998, 10.696, 21.319], [1.782, 10.669, 20.0], [5.366, 5.741, 18.649], [0.349, 1.647, 20.295], [2.449, 3.647, 21.951], [9.241, 6.589, 14.876], [10.065, 7.189, 19.033], [2.363, 7.025, 18.162], [5.476, 9.102, 15.189], [9.952, 9.475, 11.938], [0.064, 5.42, 16.978], [7.654, 7.127, 20.162], [1.674, 9.384, 10.723], [2.15, 10.408, 18.034], [3.783, 1.599, 12.527], [8.3, 0.851, 16.915], [7.261, 3.444, 10.665], [3.977, 5.258, 16.112], [0.14, 9.84, 13.77], [4.578, 2.25, 14.98], [5.658, 5.342, 15.307], [10.096, 5.952, 12.389], [5.079, 10.121, 18.665], [9.153, 9.29, 14.568], [3.372, 1.617, 16.349], [1.614, 8.477, 13.057], [0.319, 2.606, 11.872]]}, "run_times": ["melt and quench of 2 cells with the learned potential PET-MAD, 64 runs (166 atoms): 2,461 to 4,590 s each on 4 vCPUs (AMD EPYC, Intel Xeon).", "r²SCAN relaxation, 128 runs (166 atoms): 135 to 1,340 s each on 16 vCPUs (AMD EPYC, Intel Xeon).", "HSE06 single point, 3 runs (166 atoms): 553 to 999 s each on 16 vCPUs (AMD EPYC, Intel Xeon)."]}